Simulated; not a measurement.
{"material": "amorphous In₃₅Sn₃₅Mg₃₀ oxide", "family": "amorphous oxide semiconductors", "design": {"base": "In", "second": "Mg", "second_percent": 30, "third": "Sn", "third_percent": 35, "fourth": null, "fourth_percent": 0}, "nominal_atomic_percent": {"In": 13.86, "Mg": 11.88, "O": 60.4, "Sn": 13.86}, "method": "One cell of this glass, which learned potentials quenched from the melt and DFT then relaxed. One cell's values scatter about the glass's. Springs kept the hot anions from pairing. So fast a quench leaves more disorder than a real glass has, and the composition may really crystallise or unmix. VASP then calculated the cells in r²SCAN+rVV10 at one k-point, without spin. A cell counts as relaxed if no force is over 0.15 eV/Å. A learned potential proposes how the ions follow a strain or a field, and directions in which it slides are pinned. That can leave one cell's modulus a fifth too high. The moduli are Voigt's averages, an upper bound. Neighbours are counted within 1.32 times the cation's usual distance to its three nearest anions, and their means are over the cations. The mean bond length averages each kind of bond's median. The formation energy is from the elements' crystals and molecules, whose runs had their own cutoff and k-meshes, with no correction. The electrons' responses are plain r²SCAN's. ε∞ is from our DFT code, by perturbation theory on a 3×3×3 mesh, with the cells as VASP had relaxed them. The ions' part of κ is VASP's, with Born charges from a finite field at one k-point. The spectrum is VASP's, of independent electrons on a 3×3×3 mesh, with the empty bands raised by HSE06's shift. Tauc's line is fitted where α is 30,000 to 200,000 per cm, and no gap is given where it ends well below the cells' lowest transitions. The index is at 633 nm, from our DFT code's ε∞, with that spectrum's dispersion.", "check_against_measurements": {"summary": "Against measurements on dense films and bulk glasses of oxides and oxynitrides, this method's mean error, and its root-mean-square error in a change, were: density 1% low and 5% (45 cases); Young's modulus 18% low and 21% (29 cases); index 1% high and 3% (34 cases); dielectric constant κ 3% low and 37% (76 cases); Tauc gap 13% low and 23% (31 cases, and 1 with no value). Over amorphous materials of all sorts, they were 1% high and 2% for 50 bond lengths, and 1% high and 13% for 53 coordination numbers. No formation energy or thermal conductivity was compared. Those cases had ε∞ from VASP's finite field at one k-point, so the index and κ with our DFT code's ε∞ haven't been compared with measurements.", "properties": {"density": {"bar": "met", "least_change_taken_as_resolved": "12%"}, "Young's modulus": {"bar": "missed, with an error in a change of 21% (23% among films), against a bar of 11% and 64% for predicting no change", "least_change_taken_as_resolved": "26%"}, "refractive index": {"bar": "missed, with an error in a change of 4.1% among films, against a bar of 3.5% and 19% for predicting no change", "least_change_taken_as_resolved": "7%"}, "dielectric constant κ": {"bar": "missed, with an error in a change of 37% (45% among films), against a bar of 15% and 90% for predicting no change", "least_change_taken_as_resolved": "57%"}, "mean bond length": {"bar": "missed, with an error in a change of 2.7% among films, against a bar of 2% and 22% for predicting no change", "least_change_taken_as_resolved": "4%"}, "mean coordination number": {"bar": "missed, with an error in a change of 13% (15% among films), against a bar of 10% and 69% for predicting no change", "least_change_taken_as_resolved": "17%"}}}, "atoms_in_the_cell": {"In": 14, "Mg": 12, "O": 61, "Sn": 14}, "density_g_per_cm3": 5.931, "youngs_modulus_gpa": 135.568, "mean_coordination": 5.6, "mean_bond_length_angstrom": 2.109, "formation_energy_ev_per_atom": -2.075, "static_dielectric_constant": 13.626, "refractive_index": 2.029, "bulk_modulus_gpa": 117.571, "shear_modulus_gpa": 51.83, "electronic_dielectric_constant": 3.946, "hse06_gap_between_levels_at_gamma_ev": 2.58, "failures": [], "structure_from_the_learned_potential": {"cubic_cell_side_angstrom": 10.849, "positions_angstrom": {"In": [[0.067, 6.508, 7.602], [6.037, 0.305, 5.489], [6.44, 6.789, 7.744], [3.612, 0.502, 8.357], [1.583, 2.959, 2.416], [10.212, 5.722, 2.37], [8.654, 7.832, 9.791], [9.489, 2.886, 0.565], [3.289, 2.418, 5.357], [2.402, 7.441, 2.23], [8.889, 1.346, 8.212], [8.714, 0.438, 3.568], [8.688, 9.455, 6.403], [5.143, 1.251, 2.596]], "Mg": [[0.364, 9.629, 9.021], [3.283, 5.597, 7.759], [0.035, 9.026, 1.071], [3.647, 3.028, 10.307], [10.119, 3.526, 5.338], [0.334, 8.535, 4.565], [7.903, 8.418, 3.152], [2.532, 0.104, 0.429], [6.456, 2.212, 10.499], [7.426, 3.577, 3.65], [8.645, 4.655, 8.806], [6.402, 10.062, 8.695]], "O": [[5.052, 2.254, 9.053], [7.444, 9.78, 4.609], [7.813, 3.664, 10.437], [10.686, 4.815, 9.126], [4.448, 9.977, 9.962], [4.783, 10.208, 7.027], [9.746, 1.793, 4.686], [10.139, 10.146, 4.813], [3.602, 2.99, 3.251], [10.35, 1.948, 9.686], [1.599, 1.478, 4.48], [9.705, 9.714, 10.412], [8.894, 6.744, 0.859], [2.796, 4.242, 0.867], [8.535, 5.997, 7.42], [1.916, 9.73, 5.31], [3.839, 7.787, 0.683], [9.943, 7.8, 6.034], [5.918, 4.864, 3.467], [10.572, 7.8, 9.036], [1.603, 9.378, 10.634], [6.731, 6.894, 5.529], [5.223, 5.05, 7.712], [7.459, 0.275, 7.084], [5.204, 2.215, 6.128], [10.816, 5.244, 5.997], [8.39, 4.304, 5.071], [2.434, 1.463, 9.858], [1.644, 1.0, 1.902], [0.829, 6.715, 1.025], [6.105, 7.881, 2.543], [7.475, 0.694, 9.789], [3.555, 5.965, 3.221], [4.154, 0.526, 4.349], [2.101, 6.904, 6.525], [2.206, 1.522, 7.132], [4.362, 7.609, 8.008], [5.075, 2.631, 1.003], [6.413, 10.735, 1.598], [1.292, 9.184, 2.679], [7.533, 8.583, 8.023], [9.0, 6.894, 3.628], [0.255, 4.04, 1.022], [6.826, 1.666, 3.822], [8.776, 1.311, 1.579], [2.305, 9.469, 8.11], [5.469, 5.407, 0.701], [10.625, 2.463, 7.017], [7.86, 3.136, 7.818], [6.946, 8.935, 10.675], [10.298, 10.654, 7.518], [2.4, 4.018, 9.033], [2.324, 6.53, 9.34], [9.097, 9.577, 2.158], [0.623, 4.217, 3.736], [2.922, 4.372, 6.009], [3.828, 10.378, 1.895], [7.386, 6.136, 9.609], [4.144, 8.14, 4.755], [8.492, 4.3, 2.078], [0.985, 6.869, 3.748]], "Sn": [[3.313, 8.688, 6.476], [2.408, 10.677, 3.476], [0.277, 0.743, 5.845], [4.463, 4.426, 2.085], [5.317, 9.118, 1.063], [5.369, 6.75, 4.053], [1.707, 5.521, 4.971], [5.952, 3.263, 7.561], [8.728, 6.182, 5.464], [8.182, 10.507, 0.561], [1.305, 5.248, 10.5], [3.115, 8.338, 9.666], [7.412, 5.406, 0.668], [1.074, 2.591, 8.569]]}}, "structure_relaxed_by_dft": {"cubic_cell_side_angstrom": 10.83, "positions_angstrom": {"In": [[0.097, 6.509, 7.589], [6.03, 0.301, 5.474], [6.422, 6.787, 7.736], [3.608, 0.506, 8.338], [1.562, 2.948, 2.416], [10.199, 5.715, 2.381], [8.642, 7.816, 9.767], [9.47, 2.886, 0.566], [3.281, 2.416, 5.347], [2.405, 7.435, 2.224], [8.876, 1.34, 8.205], [8.697, 0.435, 3.559], [8.674, 9.433, 6.395], [5.136, 1.241, 2.585]], "Mg": [[0.366, 9.627, 9.009], [3.284, 5.581, 7.739], [0.028, 8.974, 1.059], [3.645, 3.028, 10.286], [10.096, 3.523, 5.349], [0.329, 8.523, 4.547], [7.881, 8.404, 3.14], [2.513, 0.109, 0.434], [6.446, 2.228, 10.466], [7.421, 3.561, 3.651], [8.63, 4.653, 8.794], [6.388, 10.048, 8.692]], "O": [[5.044, 2.254, 9.024], [7.425, 9.751, 4.602], [7.803, 3.671, 10.417], [10.669, 4.797, 9.12], [4.462, 9.952, 9.937], [4.772, 10.189, 7.005], [9.72, 1.795, 4.684], [10.118, 10.131, 4.806], [3.586, 2.977, 3.243], [10.338, 1.934, 9.679], [1.592, 1.481, 4.469], [9.691, 9.704, 10.387], [8.898, 6.734, 0.861], [2.79, 4.242, 0.86], [8.523, 6.002, 7.424], [1.906, 9.72, 5.301], [3.837, 7.757, 0.67], [9.94, 7.788, 6.024], [5.904, 4.846, 3.47], [10.562, 7.792, 9.025], [1.604, 9.359, 10.619], [6.708, 6.878, 5.53], [5.218, 5.044, 7.668], [7.444, 0.278, 7.076], [5.196, 2.206, 6.11], [10.813, 5.23, 6.001], [8.373, 4.305, 5.071], [2.432, 1.463, 9.843], [1.624, 0.993, 1.902], [0.833, 6.715, 1.018], [6.089, 7.845, 2.528], [7.456, 0.701, 9.782], [3.537, 5.948, 3.225], [4.147, 0.516, 4.339], [2.111, 6.9, 6.498], [2.199, 1.522, 7.117], [4.354, 7.593, 7.99], [5.062, 2.616, 0.991], [6.412, 10.688, 1.629], [1.28, 9.163, 2.676], [7.52, 8.577, 8.009], [8.975, 6.888, 3.627], [0.253, 4.041, 1.026], [6.813, 1.661, 3.82], [8.754, 1.313, 1.58], [2.298, 9.46, 8.094], [5.455, 5.377, 0.695], [10.608, 2.463, 7.012], [7.858, 3.135, 7.8], [6.939, 8.917, 10.654], [10.285, 10.635, 7.507], [2.402, 4.016, 9.01], [2.306, 6.522, 9.304], [9.089, 9.553, 2.152], [0.612, 4.205, 3.738], [2.926, 4.369, 5.993], [3.814, 10.341, 1.885], [7.352, 6.133, 9.601], [4.136, 8.135, 4.731], [8.475, 4.295, 2.084], [0.967, 6.854, 3.73]], "Sn": [[3.308, 8.679, 6.458], [2.4, 10.654, 3.47], [0.281, 0.743, 5.835], [4.448, 4.409, 2.086], [5.307, 9.096, 1.049], [5.355, 6.73, 4.05], [1.707, 5.512, 4.952], [5.952, 3.26, 7.529], [8.711, 6.179, 5.466], [8.171, 10.489, 0.564], [1.307, 5.248, 10.49], [3.11, 8.322, 9.642], [7.4, 5.411, 0.679], [1.071, 2.592, 8.56]]}}, "run_times": ["r²SCAN response to a field in our DFT code, 4 runs (101 atoms): 27 to 35 s each on one H100."]}